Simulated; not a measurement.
{"material": "amorphous SiO₂/largely crystalline HfO₂ with an oxide layer of 75% La and 25% Tl", "family": "dipole layers between amorphous silica and largely crystalline hafnia", "design": {"dopant": "Tl", "codopant": "La", "share": 75}, "added_cations_1e14_per_cm2": {"La": 5.44, "Tl": 1.81}, "method": "Learned potentials made this structure. NEP89 quenched the two films, and PET-MAD relaxed them, and then, with every mass set to 25 u, melted the middle of the stack at 5000 K, held it at 3200 K for 4.5 ps, cooled it to 1400 K in 9 ps and then to 100 K, and relaxed it. r²SCAN at 500 eV (PAW, Γ point, dipole correction) then relaxed it for up to 12 steps, towards 0.12 eV/Å. Atoms tagged 0 stayed where the potentials put them, and those tagged 2 moved as one body. The undoped stacks' and crystalline oxides' values were calculated beforehand in the DFT code, with the same PAW files. A threshold shift is the vacuum step of a blank, which is the same stack with a layer of HfO₂, less this stack's.", "check_against_measurements": "This method missed its check: for six elements, differences between mean shifts were 0.32 V off, where 0.25 was allowed and predicting no change gives 0.44. That supports a large change's direction, and not its size. The other quantities are unchecked. No measured shift was compared for Tl.", "limits": "There is no silicon channel, gate metal or fixed charge, and the layer was put at the interface by hand. The potentials have no explicit long-range electrostatics. PET-MAD's energies favour large dipoles more than r²SCAN's do, so it probably exaggerates differences between layers. The slab's free faces can set its gap. The melt's height is fixed by an assumed volume for each oxide, which the added thickness mostly repeats.", "note": "This is one small glass. Its step scatters from glass to glass by 0.6 to 1.2 V, depending on the layer, so only the mean of many is a prediction. A state's shares are as the DFT code divides it among the atoms, and another division would give other shares.", "zero_of_the_shifts": "The blank only adds HfO₂ to HfO₂, which should shift nothing, yet its vacuum step lies 0.26 ± 0.05 V from that of the stack with no layer, for an unknown cause. So the zero of these shifts is unsure by about that much, and those from the blank were mostly more negative than the measured ones.", "threshold_shift_of_all_cells_V": {"mean": -0.825, "standard_error": 0.069, "cells": 127, "mean_from_the_stack_with_no_layer": -0.556}, "r2SCAN": {"vacuum_step_hafnia_less_silica_eV": -1.893, "slab_gap_eV": 3.413, "highest_filled_state_shares": {"Si": 0.03, "O": 0.69, "Hf": 0.0, "Tl": 0.27, "La": 0.01}, "lowest_empty_state_shares": {"Si": 0.0, "O": 0.39, "Hf": 0.59, "Tl": 0.01, "La": 0.01}, "threshold_shift_V": 0.413, "largest_force_left_eV_per_angstrom": 0.247, "dopants": {"La": {"effective_coordination_number": 5.16, "oxygen_bond_angstrom": 2.386, "share_of_its_oxygens_on_Si": 0.5, "share_of_its_oxygens_on_Hf": 0.62}, "Tl": {"effective_coordination_number": 2.68, "oxygen_bond_angstrom": 2.542, "share_of_its_oxygens_on_Si": 0.6, "share_of_its_oxygens_on_Hf": 0.4}}, "Si_O_Si_bridges": 41, "oxygens_on_one_Si": 14, "O_O_bonds": 0}, "structure_from_the_learned_potentials": {"cell_angstrom": [10.5, 10.5, 30.0], "elements": "Si O Si O O O O O O Si O O Si O O O Si O O O Si O O O Si O O O O O Si O Si Si Si Si Si Si O O O O O Si Si O O O Si O O Si O Si Si O O Si O Si O O O O Si O O O O O Si O O Hf O O O O O O O O Hf Hf O Hf O O Hf O O O O O O O O O Hf Hf Hf Hf Hf Hf Hf O Hf O O O O O Hf Hf Hf Hf O O O Hf O O O Hf O O O Hf O O O O O Hf Hf O O O O Hf O Hf O O O O Tl La O O O La O O O La O O La La La Tl", "tags": "001010011000010001111111000001010000111000110110110101100110010001101110211221221112112121212112221212111221111211212211222211222212122112121221111111111111111111", "positions_angstrom": [[4.132, 8.754, 6.194], [2.688, 8.373, 5.492], [9.738, 9.236, 12.414], [7.721, 10.191, 6.555], [5.886, 8.766, 11.07], [3.812, 10.216, 6.802], [1.936, 1.716, 6.312], [4.679, 2.129, 10.519], [5.535, 5.321, 14.357], [5.612, 3.394, 6.906], [0.353, 2.418, 8.402], [10.269, 0.332, 6.908], [8.254, 7.881, 8.73], [9.511, 2.665, 10.586], [8.756, 3.938, 8.164], [3.432, 5.638, 8.612], [9.342, 2.672, 8.996], [2.121, 1.737, 11.03], [10.028, 5.697, 12.117], [6.907, 3.345, 10.92], [3.533, 6.189, 16.734], [4.713, 4.742, 10.807], [8.188, 1.892, 12.707], [1.423, 6.328, 10.26], [0.407, 1.832, 6.864], [3.043, 1.366, 8.582], [9.001, 9.326, 8.712], [4.945, 4.82, 6.483], [0.233, 7.231, 5.814], [1.861, 6.656, 12.881], [9.237, 6.753, 6.252], [3.565, 7.777, 10.103], [8.638, 3.799, 6.538], [2.546, 6.866, 9.237], [3.883, 5.871, 7.057], [1.753, 7.31, 6.34], [0.708, 6.664, 11.712], [7.089, 3.1, 12.528], [3.833, 10.302, 10.649], [9.83, 2.774, 6.037], [2.514, 5.866, 6.162], [5.71, 3.415, 8.51], [0.293, 2.228, 12.841], [1.918, 2.03, 12.63], [7.04, 8.724, 6.336], [5.734, 2.616, 13.222], [8.155, 8.794, 12.431], [8.46, 1.379, 8.518], [5.477, 3.52, 10.139], [9.81, 0.153, 11.615], [4.424, 7.41, 7.082], [7.159, 7.862, 11.543], [5.634, 8.903, 5.532], [6.972, 5.741, 13.83], [9.571, 1.718, 11.891], [9.16, 6.843, 7.875], [8.917, 5.226, 5.824], [3.381, 1.268, 10.136], [7.931, 7.365, 10.208], [3.354, 1.25, 7.013], [6.888, 8.104, 7.858], [4.908, 5.341, 16.999], [7.098, 3.296, 6.241], [4.581, 2.198, 6.502], [8.854, 0.055, 7.668], [3.878, 8.71, 12.671], [6.654, 6.667, 12.487], [1.863, 7.658, 7.959], [7.959, 6.454, 14.899], [2.586, 4.809, 16.663], [4.246, 8.804, 11.116], [8.114, 7.74, 5.589], [9.154, 1.578, 24.454], [4.053, 10.264, 20.359], [5.218, 1.498, 20.419], [6.345, 1.576, 24.504], [9.155, 5.08, 24.451], [8.302, 8.528, 20.621], [1.415, 3.327, 22.692], [3.91, 8.576, 24.455], [5.334, 3.696, 19.033], [5.082, 10.13, 15.254], [6.63, 1.734, 18.982], [10.449, 10.325, 24.08], [0.152, 3.018, 18.652], [3.998, 3.24, 20.427], [3.905, 1.583, 24.45], [2.468, 9.564, 16.479], [7.782, 1.577, 22.981], [7.966, 3.154, 18.74], [3.946, 6.826, 22.495], [5.202, 9.922, 18.532], [9.161, 8.578, 24.454], [7.768, 10.488, 18.869], [5.753, 6.723, 19.411], [3.902, 5.08, 24.455], [6.344, 5.076, 24.505], [3.94, 3.334, 22.495], [4.138, 0.157, 16.856], [5.199, 6.827, 24.08], [4.024, 7.013, 20.344], [2.534, 5.078, 22.979], [9.298, 3.383, 20.317], [6.678, 8.642, 19.195], [9.522, 6.566, 20.404], [6.665, 3.327, 22.691], [10.452, 6.827, 24.076], [10.467, 1.579, 20.749], [5.309, 8.714, 20.776], [7.962, 1.608, 20.837], [2.782, 8.6, 20.751], [9.191, 3.326, 22.497], [1.436, 8.748, 18.159], [1.326, 1.523, 19.307], [7.782, 5.077, 22.98], [4.105, 3.392, 17.252], [9.194, 10.326, 22.496], [1.095, 5.078, 24.502], [7.409, 7.786, 17.594], [9.179, 10.494, 20.349], [1.095, 1.576, 24.508], [6.351, 8.578, 24.506], [6.668, 10.326, 22.688], [5.194, 3.327, 24.078], [5.534, 1.844, 17.28], [2.426, 0.722, 13.483], [6.67, 6.828, 22.694], [5.202, 10.325, 24.079], [1.418, 10.328, 22.692], [3.945, 10.324, 22.497], [0.165, 10.279, 18.896], [9.195, 6.828, 22.494], [0.586, 7.477, 19.524], [2.537, 8.578, 22.98], [2.531, 1.578, 22.981], [3.216, 5.144, 20.708], [9.234, 5.818, 18.547], [1.421, 6.829, 22.686], [3.215, 1.88, 16.272], [10.445, 3.326, 24.081], [2.64, 3.342, 13.159], [7.786, 8.577, 22.982], [1.101, 8.576, 24.503], [8.048, 5.056, 20.848], [3.369, 7.042, 15.425], [2.704, 1.585, 20.876], [0.893, 1.54, 15.602], [3.855, 5.273, 12.841], [0.172, 4.916, 20.617], [7.74, 4.388, 13.283], [2.736, 0.041, 18.775], [7.054, 5.344, 18.051], [3.036, 7.012, 18.17], [10.196, 9.273, 13.971], [2.806, 3.054, 18.778], [2.121, 8.618, 14.291], [0.298, 8.005, 16.743], [0.215, 8.248, 11.589], [8.75, 8.349, 15.815], [4.826, 0.586, 13.284], [0.991, 5.185, 18.362], [10.287, 4.78, 14.173]]}, "structure_after_r2SCAN": {"cell_angstrom": [10.5, 10.5, 30.0], "elements": "Si O Si O O O O O O Si O O Si O O O Si O O O Si O O O Si O O O O O Si O Si Si Si Si Si Si O O O O O Si Si O O O Si O O Si O Si Si O O Si O Si O O O O Si O O O O O Si O O Hf O O O O O O O O Hf Hf O Hf O O Hf O O O O O O O O O Hf Hf Hf Hf Hf Hf Hf O Hf O O O O O Hf Hf Hf Hf O O O Hf O O O Hf O O O Hf O O O O O Hf Hf O O O O Hf O Hf O O O O Tl La O O O La O O O La O O La La La Tl", "tags": "001010011000010001111111000001010000111000110110110101100110010001101110211221221112112121212112221212111221111211212211222211222212122112121221111111111111111111", "positions_angstrom": [[4.132, 8.754, 6.194], [2.688, 8.373, 5.492], [9.72, 9.388, 12.291], [7.721, 10.191, 6.555], [5.917, 8.867, 10.977], [3.812, 10.216, 6.802], [1.936, 1.716, 6.312], [4.781, 2.124, 10.516], [5.428, 5.311, 14.349], [5.612, 3.394, 6.906], [0.353, 2.418, 8.402], [10.269, 0.332, 6.908], [8.254, 7.881, 8.73], [9.57, 2.788, 10.572], [8.756, 3.938, 8.164], [3.432, 5.638, 8.612], [9.342, 2.672, 8.996], [2.192, 2.007, 10.927], [9.982, 5.879, 12.101], [6.986, 3.409, 10.876], [3.7, 7.054, 16.451], [4.776, 4.79, 10.795], [8.318, 2.085, 12.738], [1.523, 6.396, 10.383], [0.407, 1.832, 6.864], [3.043, 1.366, 8.582], [9.001, 9.326, 8.712], [4.945, 4.82, 6.483], [0.233, 7.231, 5.814], [1.731, 6.922, 12.989], [9.237, 6.753, 6.252], [3.652, 7.816, 9.949], [8.638, 3.799, 6.538], [2.546, 6.866, 9.237], [3.883, 5.871, 7.057], [1.753, 7.31, 6.34], [0.682, 6.845, 11.74], [7.166, 3.241, 12.498], [3.792, 10.358, 10.6], [9.83, 2.774, 6.037], [2.514, 5.866, 6.162], [5.71, 3.415, 8.51], [0.431, 2.301, 12.812], [2.084, 2.327, 12.528], [7.04, 8.724, 6.336], [5.825, 2.686, 13.146], [8.142, 8.936, 12.331], [8.46, 1.379, 8.518], [5.529, 3.562, 10.136], [9.813, 0.305, 11.517], [4.424, 7.41, 7.082], [7.149, 7.928, 11.526], [5.634, 8.903, 5.532], [6.886, 5.812, 13.906], [9.671, 1.863, 11.881], [9.16, 6.843, 7.875], [8.917, 5.226, 5.824], [3.415, 1.36, 10.114], [7.905, 7.356, 10.213], [3.354, 1.25, 7.013], [6.888, 8.104, 7.858], [5.002, 6.181, 16.799], [7.098, 3.296, 6.241], [4.581, 2.198, 6.502], [8.854, 0.055, 7.668], [3.904, 8.648, 12.506], [6.607, 6.848, 12.606], [1.863, 7.658, 7.959], [7.815, 6.426, 15.084], [2.704, 5.74, 16.227], [4.265, 8.857, 10.977], [8.114, 7.74, 5.589], [9.206, 2.413, 23.983], [4.157, 11.122, 19.912], [5.308, 2.323, 20.002], [6.397, 2.41, 24.033], [9.207, 5.915, 23.981], [8.346, 9.363, 20.174], [1.467, 4.162, 22.222], [3.962, 9.411, 23.984], [5.458, 4.438, 18.575], [4.975, 10.636, 14.987], [6.672, 2.543, 18.506], [10.501, 11.16, 23.61], [0.237, 3.869, 18.226], [4.085, 4.073, 19.941], [3.957, 2.418, 23.979], [2.361, 10.401, 16.18], [7.834, 2.412, 22.51], [8.068, 3.912, 18.253], [3.998, 7.661, 22.024], [5.264, 10.785, 18.092], [9.213, 9.413, 23.984], [7.844, 11.321, 18.442], [5.926, 7.565, 19.05], [3.954, 5.915, 23.985], [6.396, 5.911, 24.034], [3.992, 4.168, 22.024], [4.086, 0.995, 16.448], [5.251, 7.662, 23.61], [4.171, 7.84, 19.896], [2.586, 5.913, 22.508], [9.367, 4.172, 19.846], [6.736, 9.507, 18.715], [9.507, 7.412, 19.924], [6.717, 4.162, 22.22], [10.504, 7.662, 23.606], [10.54, 2.41, 20.303], [5.388, 9.573, 20.345], [8.03, 2.441, 20.384], [2.844, 9.44, 20.172], [9.243, 4.161, 22.026], [1.654, 9.525, 17.976], [1.405, 2.372, 18.858], [7.834, 5.912, 22.51], [4.189, 4.201, 16.71], [9.246, 11.16, 22.026], [1.147, 5.912, 24.031], [7.455, 8.674, 17.126], [9.256, 11.312, 19.883], [1.147, 2.411, 24.037], [6.403, 9.413, 24.036], [6.72, 11.161, 22.218], [5.246, 4.162, 23.608], [5.546, 2.621, 16.806], [2.763, 1.057, 13.277], [6.722, 7.663, 22.223], [5.254, 11.16, 23.608], [1.47, 11.162, 22.222], [3.997, 11.159, 22.027], [0.286, 11.067, 18.51], [9.247, 7.663, 22.024], [0.604, 8.33, 19.257], [2.589, 9.413, 22.51], [2.583, 2.412, 22.511], [3.302, 5.975, 20.248], [9.326, 6.803, 17.957], [1.473, 7.664, 22.216], [3.118, 2.708, 15.917], [10.497, 4.161, 23.61], [2.534, 3.792, 12.967], [7.839, 9.412, 22.511], [1.154, 9.41, 24.033], [8.077, 5.858, 20.336], [3.781, 7.97, 15.192], [2.768, 2.442, 20.423], [0.734, 2.047, 15.532], [3.834, 5.678, 12.687], [0.16, 5.77, 20.147], [7.716, 4.56, 13.256], [2.844, 0.917, 18.355], [7.128, 6.075, 17.659], [3.22, 7.854, 17.897], [10.199, 9.467, 13.836], [2.907, 3.902, 18.31], [2.217, 9.173, 14.116], [0.792, 8.331, 16.566], [0.165, 8.388, 11.448], [9.158, 8.266, 15.712], [5.208, 0.602, 12.892], [1.136, 6.07, 17.99], [10.438, 4.905, 14.06]]}, "run_times": ["melt and quench of 2 cells with the learned potential PET-MAD, 64 runs (162 atoms): 4,202 to 8,250 s each on 4 vCPUs (AMD EPYC).", "r²SCAN relaxation, 127 runs (162 atoms): 141 to 1,299 s each on 16 vCPUs (AMD EPYC, Intel Xeon).", "HSE06 single point, 4 runs (162 atoms): 503 to 770 s each on 16 vCPUs (AMD EPYC, Intel Xeon)."]}